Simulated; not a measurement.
{"material": "amorphous SiO₂/largely crystalline HfO₂ with an oxide layer of In, at 10.9×10¹⁴ cations/cm²", "family": "thinner and thicker dipole layers between amorphous silica and largely crystalline hafnia", "design": {"dopant": "In", "codopant": null, "share": 50, "cations": 12}, "added_cations_1e14_per_cm2": {"In": 10.88}, "method": "Learned potentials made this structure. NEP89 quenched the two films, and PET-MAD relaxed them, and then, with every mass set to 25 u, melted the middle of the stack at 5000 K, held it at 3200 K for 4.5 ps, cooled it to 1400 K in 9 ps and then to 100 K, and relaxed it. r²SCAN at 500 eV (PAW, Γ point, dipole correction) then relaxed it for up to 12 steps, towards 0.12 eV/Å. Atoms tagged 0 stayed where the potentials put them, and those tagged 2 moved as one body. The undoped stacks' and crystalline oxides' values were calculated beforehand in the DFT code, with the same PAW files. A threshold shift is the vacuum step of a blank, which is the same stack with a layer of HfO₂, less this stack's. The blank's layer has as many cations as this one. What HSE06 adds to the blank is taken from a blank with eight. No cell was tested for whether bonds still join the silica to the hafnia.", "check_against_measurements": "At this dose the method failed its check. With La, Al and Y, mean shifts from the blank were 0.37 V off, where predicting no shift gives 0.29, though the three came out in the measured order. From the stack with no layer, which wasn't the check's zero, they were 0.20 V off. The measured values were interpolated or scaled from other doses, and the other elements and quantities are unchecked at this one. No measured shift was compared for In.", "limits": "There is no silicon channel, gate metal or fixed charge, and the layer was put at the interface by hand. The potentials have no explicit long-range electrostatics. PET-MAD's energies favour large dipoles more than r²SCAN's do, so it probably exaggerates differences between layers. The slab's free faces can set its gap. The melt's height is fixed by an assumed volume for each oxide, which the added thickness mostly repeats.", "note": "This is one small glass. Its step scatters from glass to glass by 0.6 to 1.2 V, depending on the layer, so only the mean of many is a prediction. A state's shares are as the DFT code divides it among the atoms, and another division would give other shares.", "zero_of_the_shifts": "The blank only adds HfO₂ to HfO₂, which should shift nothing, yet its vacuum step lies 0.41 ± 0.05 V from that of the stack with no layer, for an unknown cause. So the zero of these shifts is unsure by about that much, and those from the blank were mostly more negative than the measured ones. This layer's mean shift is negative from the blank and positive from the stack with no layer, so the calculation doesn't show which way it moves a threshold.", "threshold_shift_of_all_cells_V": {"mean": -0.212, "standard_error": 0.07, "cells": 126, "mean_from_the_stack_with_no_layer": 0.197}, "r2SCAN": {"vacuum_step_hafnia_less_silica_eV": -1.4, "slab_gap_eV": 2.541, "highest_filled_state_shares": {"O": 0.95, "Si": 0.0, "Hf": 0.04, "In": 0.01}, "lowest_empty_state_shares": {"O": 0.56, "Si": 0.02, "Hf": 0.03, "In": 0.39}, "threshold_shift_V": -0.592, "largest_force_left_eV_per_angstrom": 0.072, "dopants": {"In": {"effective_coordination_number": 4.7, "oxygen_bond_angstrom": 2.12, "share_of_its_oxygens_on_Si": 0.42, "share_of_its_oxygens_on_Hf": 0.55}}, "Si_O_Si_bridges": 40, "oxygens_on_one_Si": 16, "O_O_bonds": 0}, "structure_from_the_learned_potentials": {"cell_angstrom": [10.5, 10.5, 31.0], "elements": "O O Si O Si Si Si O O O O Si O O O O O O O Si O Si O Si O Si Si O O Si O Si O O O O O Si O O Si O Si Si O O Si O O O O Si Si O O O Si O Si O O O O O O O O Si O Si Si O Hf O O Hf O Hf O O Hf O Hf O O O O O Hf Hf O O Hf O O O O Hf O O Hf O O O O O O O Hf Hf O O O O Hf O Hf O Hf Hf O O Hf Hf Hf O O Hf O O Hf O Hf O O O O Hf O Hf O O O O In In O O O O O In In O In O O O O O In In O In In In In In O O O O O O", "tags": "011100011011011010010101011011011011110001000101111110110001100010011101221111111222212112211211212112111122122121222221122211212222211122112121111111111111111111111111111111", "positions_angstrom": [[1.367, 3.552, 9.239], [9.926, 2.891, 11.043], [7.703, 5.331, 10.587], [4.628, 3.399, 11.073], [2.68, 0.043, 7.444], [1.785, 3.06, 7.743], [7.221, 2.867, 6.128], [4.389, 10.201, 12.898], [9.165, 9.995, 11.099], [1.906, 1.447, 7.676], [3.884, 2.218, 13.342], [4.994, 8.943, 12.15], [5.672, 4.278, 8.831], [9.463, 7.93, 13.136], [6.492, 9.311, 11.596], [3.459, 10.0, 8.79], [4.746, 7.539, 12.979], [0.466, 3.497, 6.817], [2.461, 7.602, 8.769], [0.643, 6.203, 14.859], [6.526, 1.433, 5.726], [0.565, 8.06, 12.806], [8.234, 2.994, 7.48], [7.601, 10.211, 10.729], [9.153, 5.465, 6.75], [3.778, 0.724, 14.032], [8.429, 2.528, 11.594], [6.089, 9.77, 6.96], [1.02, 1.059, 10.567], [3.554, 3.374, 12.299], [8.081, 5.749, 9.068], [0.271, 10.138, 10.854], [2.023, 3.263, 11.742], [5.876, 3.805, 6.34], [1.855, 5.2, 15.28], [0.896, 9.533, 12.232], [6.143, 5.727, 10.934], [0.972, 2.698, 10.624], [10.291, 7.312, 8.063], [7.688, 7.738, 7.538], [4.943, 3.433, 7.651], [1.27, 7.583, 14.229], [8.811, 6.591, 7.871], [9.366, 3.856, 6.597], [3.839, 0.305, 6.296], [3.895, 8.533, 10.937], [5.399, 0.698, 6.693], [3.695, 5.671, 10.113], [8.722, 6.052, 11.584], [7.458, 6.274, 13.939], [1.129, 6.994, 11.733], [8.666, 2.333, 14.843], [8.837, 6.412, 13.154], [5.242, 8.067, 8.75], [7.621, 3.777, 10.99], [10.257, 2.262, 15.298], [3.756, 8.474, 9.322], [8.5, 3.417, 5.208], [6.584, 8.789, 8.128], [7.509, 1.303, 11.009], [10.343, 6.396, 16.269], [1.533, 9.385, 7.147], [3.312, 3.668, 7.441], [7.314, 9.8, 9.177], [2.358, 2.52, 16.68], [0.505, 9.265, 9.54], [5.182, 1.82, 7.883], [9.888, 1.716, 18.441], [8.534, 2.355, 13.2], [4.994, 4.761, 10.23], [1.046, 8.33, 8.326], [8.605, 0.704, 18.252], [8.404, 9.699, 24.258], [4.906, 0.635, 25.785], [1.392, 6.851, 21.818], [8.354, 0.245, 20.504], [3.194, 9.29, 20.031], [6.886, 7.728, 18.303], [6.602, 1.285, 20.191], [0.15, 9.478, 16.432], [10.134, 3.008, 21.687], [10.151, 5.567, 23.976], [1.399, 4.448, 24.262], [3.154, 0.311, 23.973], [3.152, 5.559, 23.967], [8.312, 9.399, 22.094], [10.154, 0.316, 23.965], [4.92, 6.954, 22.046], [1.526, 5.478, 20.181], [6.654, 7.035, 25.358], [1.402, 0.633, 25.786], [1.296, 1.746, 21.76], [4.904, 0.214, 20.447], [1.399, 3.076, 25.736], [9.788, 1.802, 20.065], [0.824, 0.946, 18.236], [4.899, 3.077, 25.74], [0.284, 7.728, 17.641], [3.151, 3.033, 23.78], [6.518, 6.687, 20.088], [6.613, 2.735, 21.709], [8.401, 5.887, 25.792], [1.482, 9.38, 22.103], [5.056, 5.283, 15.821], [4.627, 0.291, 18.249], [5.6, 2.764, 17.535], [10.152, 8.29, 23.779], [6.653, 8.288, 23.775], [6.65, 8.014, 21.678], [10.153, 7.037, 25.364], [4.903, 5.886, 25.781], [2.299, 7.898, 17.138], [10.154, 3.04, 23.778], [8.575, 6.916, 21.418], [3.154, 7.032, 25.355], [3.153, 8.285, 23.771], [10.154, 1.784, 25.36], [6.655, 0.316, 23.968], [6.654, 1.782, 25.363], [3.106, 2.776, 21.679], [8.334, 4.205, 22.077], [8.404, 0.634, 25.786], [1.403, 9.699, 24.257], [3.153, 1.782, 25.364], [10.28, 8.086, 21.552], [1.801, 5.219, 18.065], [8.402, 8.329, 25.731], [3.148, 7.962, 21.664], [4.902, 8.327, 25.729], [8.405, 3.075, 25.733], [4.902, 4.444, 24.261], [6.654, 5.563, 23.97], [8.403, 4.451, 24.263], [10.114, 9.617, 20.22], [8.827, 8.165, 17.962], [4.86, 4.089, 22.179], [1.405, 8.327, 25.73], [4.904, 9.698, 24.257], [4.833, 1.615, 21.93], [8.215, 5.305, 20.192], [1.405, 5.886, 25.787], [8.386, 1.645, 21.995], [6.648, 3.037, 23.782], [6.683, 9.206, 19.925], [3.648, 2.442, 18.254], [1.415, 0.206, 20.337], [6.608, 4.065, 20.158], [7.864, 3.614, 15.387], [4.982, 9.44, 22.042], [1.488, 4.221, 22.011], [3.292, 3.932, 19.933], [3.059, 6.54, 11.818], [8.659, 9.852, 16.594], [6.678, 9.319, 16.942], [5.519, 5.794, 13.869], [3.199, 1.392, 20.054], [0.328, 7.099, 19.57], [2.262, 0.322, 14.363], [4.959, 7.236, 17.758], [3.784, 4.88, 12.997], [3.333, 6.024, 16.815], [3.803, 8.929, 18.01], [10.115, 4.512, 20.218], [1.218, 0.8, 15.997], [0.783, 3.909, 16.674], [4.875, 5.386, 20.546], [6.728, 4.373, 16.863], [6.082, 0.87, 16.712], [7.908, 0.977, 15.452], [4.655, 0.648, 15.344], [9.738, 3.162, 17.795], [7.668, 5.724, 18.117], [10.053, 5.531, 13.849], [3.24, 6.6, 20.08]]}, "structure_after_r2SCAN": {"cell_angstrom": [10.5, 10.5, 31.0], "elements": "O O Si O Si Si Si O O O O Si O O O O O O O Si O Si O Si O Si Si O O Si O Si O O O O O Si O O Si O Si Si O O Si O O O O Si Si O O O Si O Si O O O O O O O O Si O Si Si O Hf O O Hf O Hf O O Hf O Hf O O O O O Hf Hf O O Hf O O O O Hf O O Hf O O O O O O O Hf Hf O O O O Hf O Hf O Hf Hf O O Hf Hf Hf O O Hf O O Hf O Hf O O O O Hf O Hf O O O O In In O O O O O In In O In O O O O O In In O In In In In In O O O O O O", "tags": "011100011011011010010101011011011011110001000101111110110001100010011101221111111222212112211211212112111122122121222221122211212222211122112121111111111111111111111111111111", "positions_angstrom": [[1.367, 3.552, 9.239], [9.951, 2.934, 11.059], [7.704, 5.403, 10.598], [4.641, 3.46, 11.078], [2.68, 0.043, 7.444], [1.785, 3.06, 7.743], [7.221, 2.867, 6.128], [4.324, 10.315, 12.839], [9.165, 10.07, 11.056], [1.906, 1.447, 7.676], [3.989, 2.334, 13.387], [4.971, 9.046, 12.14], [5.672, 4.278, 8.831], [9.474, 8.091, 13.073], [6.472, 9.423, 11.601], [3.459, 10.0, 8.79], [4.735, 7.662, 12.994], [0.466, 3.497, 6.817], [2.461, 7.602, 8.769], [0.654, 6.45, 14.853], [6.526, 1.433, 5.726], [0.58, 8.199, 12.762], [8.234, 2.994, 7.48], [7.594, 10.275, 10.709], [9.153, 5.465, 6.75], [3.695, 0.821, 13.974], [8.434, 2.599, 11.558], [6.089, 9.77, 6.96], [1.02, 1.11, 10.48], [3.586, 3.45, 12.317], [8.081, 5.749, 9.068], [0.267, 10.207, 10.798], [2.059, 3.269, 11.755], [5.876, 3.805, 6.34], [1.881, 5.464, 15.247], [0.92, 9.653, 12.173], [6.14, 5.782, 10.928], [0.994, 2.732, 10.632], [10.291, 7.312, 8.063], [7.688, 7.738, 7.538], [4.943, 3.433, 7.651], [1.28, 7.811, 14.201], [8.811, 6.591, 7.871], [9.366, 3.856, 6.597], [3.839, 0.305, 6.296], [3.891, 8.583, 10.93], [5.399, 0.698, 6.693], [3.706, 5.73, 10.11], [8.703, 6.15, 11.596], [7.451, 6.521, 13.93], [1.14, 7.086, 11.734], [8.626, 2.59, 14.788], [8.837, 6.585, 13.147], [5.242, 8.067, 8.75], [7.638, 3.849, 10.962], [10.208, 2.504, 15.249], [3.756, 8.474, 9.322], [8.5, 3.417, 5.208], [6.584, 8.789, 8.128], [7.52, 1.373, 10.965], [10.375, 6.681, 16.264], [1.533, 9.385, 7.147], [3.312, 3.668, 7.441], [7.314, 9.8, 9.177], [2.391, 2.772, 16.542], [0.505, 9.265, 9.54], [5.182, 1.82, 7.883], [9.932, 2.017, 18.346], [8.492, 2.486, 13.162], [5.0, 4.808, 10.218], [1.046, 8.33, 8.326], [8.648, 1.013, 18.176], [8.452, 10.05, 24.152], [4.954, 0.986, 25.679], [1.425, 7.2, 21.717], [8.395, 0.574, 20.393], [3.262, 9.606, 19.921], [6.877, 8.041, 18.205], [6.656, 1.621, 20.1], [0.121, 9.783, 16.324], [10.18, 3.318, 21.584], [10.199, 5.918, 23.87], [1.447, 4.799, 24.156], [3.202, 0.662, 23.867], [3.2, 5.91, 23.861], [8.355, 9.75, 21.986], [10.202, 0.668, 23.859], [4.966, 7.293, 21.933], [1.556, 5.798, 20.104], [6.702, 7.386, 25.252], [1.45, 0.984, 25.68], [1.345, 2.086, 21.679], [4.953, 0.549, 20.347], [1.447, 3.426, 25.63], [9.878, 2.092, 19.969], [0.864, 1.252, 18.112], [4.947, 3.428, 25.634], [0.263, 8.074, 17.584], [3.199, 3.384, 23.674], [6.577, 7.016, 20.002], [6.667, 3.08, 21.6], [8.449, 6.238, 25.686], [1.526, 9.726, 21.993], [5.071, 5.57, 15.824], [4.646, 0.637, 18.179], [5.569, 3.047, 17.356], [10.2, 8.641, 23.673], [6.701, 8.639, 23.669], [6.688, 8.358, 21.583], [10.201, 7.388, 25.258], [4.951, 6.237, 25.675], [2.281, 8.214, 17.091], [10.202, 3.392, 23.672], [8.61, 7.258, 21.343], [3.202, 7.383, 25.249], [3.201, 8.636, 23.665], [10.202, 2.134, 25.254], [6.703, 0.667, 23.862], [6.702, 2.132, 25.257], [3.16, 3.114, 21.586], [8.371, 4.556, 21.965], [8.452, 0.985, 25.68], [1.451, 10.05, 24.151], [3.201, 2.133, 25.258], [10.314, 8.419, 21.462], [1.868, 5.44, 18.008], [8.45, 8.68, 25.625], [3.198, 8.294, 21.561], [4.95, 8.678, 25.623], [8.453, 3.426, 25.627], [4.95, 4.795, 24.155], [6.702, 5.914, 23.864], [8.451, 4.802, 24.157], [10.166, 9.922, 20.094], [8.815, 8.502, 17.884], [4.918, 4.442, 22.069], [1.453, 8.678, 25.624], [4.952, 10.049, 24.151], [4.881, 1.963, 21.817], [8.288, 5.647, 20.109], [1.453, 6.237, 25.681], [8.448, 1.995, 21.88], [6.696, 3.388, 23.676], [6.713, 9.537, 19.824], [3.64, 2.772, 18.162], [1.458, 0.533, 20.244], [6.682, 4.395, 20.032], [7.821, 3.897, 15.266], [5.022, 9.785, 21.943], [1.551, 4.572, 21.901], [3.376, 4.245, 19.83], [3.064, 6.607, 11.815], [8.631, 10.173, 16.521], [6.651, 9.623, 16.852], [5.537, 5.933, 13.856], [3.221, 1.718, 19.971], [0.309, 7.376, 19.483], [2.125, 0.591, 14.169], [4.941, 7.579, 17.691], [3.807, 4.965, 12.992], [3.348, 6.34, 16.795], [3.804, 9.308, 17.854], [10.162, 4.804, 20.118], [1.213, 1.07, 15.885], [0.83, 4.165, 16.613], [4.932, 5.721, 20.426], [6.768, 4.646, 16.83], [5.978, 1.138, 16.545], [7.821, 1.267, 15.402], [4.431, 0.565, 15.374], [9.753, 3.47, 17.713], [7.685, 6.051, 18.01], [10.054, 5.738, 13.878], [3.265, 6.911, 19.997]]}, "run_times": ["melt and quench of 2 cells with the learned potential PET-MAD, 64 runs (174 atoms): 3,226 to 5,689 s each on 4 vCPUs (AMD EPYC, Intel Xeon).", "r²SCAN relaxation, 127 runs (174 atoms): 132 to 1,174 s each on 16 vCPUs (AMD EPYC, Intel Xeon).", "HSE06 single point, 4 runs (174 atoms): 539 to 1,012 s each on 16 vCPUs (AMD EPYC, Intel Xeon)."]}